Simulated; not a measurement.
{"formula": "MgNiP2O7", "space_group": "P-1", "property": "orbital make-up of the electronic states", "method": {"name": "r²SCAN+U (U = 2.4 eV on Ni), with Löwdin's projections of the states", "program": "our DFT code", "known_error": "In our tests on eleven compounds of Cr to Ni, VASP's U, which acts on other orbitals than our DFT code's, gave the d states 1 to 9 points more of the valence edge, in one made the lowest empty state another band's, and moved the d states' centre up by up to 0.4 eV and the anion's p down by up to 0.6 in the five where those were compared, while another choice of orbitals often changes a share by 10 to 60% of itself."}, "notes": ["Our DFT code projects the states on free atoms' orbitals, made orthogonal by Löwdin's method, and our own script averages over energy, so counts and shares are approximate.", "A shell's centre is the mean energy of the middle 80% of its filled states, over all its element's atoms, and its marks are the means around their 10% and 90% points. Its count includes its share of the bonds, so a formally empty shell has one too.", "What a shell has below the lowest energy that is counted, as in the 2s bands of N, O and F, is left out, so its count can be short.", "Energies are from the valence-band top, and states are counted down to −12 eV. A shell may have gaps between its marks, so its centre is a mean and needn't be a level. Weight in a distant band can pull a mark far out, and the centre too.", "The U lowers the filled states of the shell that it acts on and raises the empty ones, so these figures depend on its size.", "The shares of the highest filled and the lowest empty state are means over any states that are degenerate with them. Those within 0.3 eV can differ, since a flatter band nearby can outweigh that state.", "The rest of the states lies in shells that aren't named, such as most elements' outer s, or in no orbital, as between the atoms. Most metals' empty p shells aren't projected on, so their neighbours' counts and shares take in part of that weight.", "The remaining notes are on the crystal's structure and ground state.", "In our tests on oxides of divalent Mn or Ni, the gap in r²SCAN with a U was mostly too narrow, by up to 1.8 eV.", "r²SCAN+U can choose the wrong magnetic order, or give one to a crystal that really has none."], "values": {"filled_shells": {"Ni 3d": {"electrons_per_atom": 8.2, "centre_eV": -2.46, "lower_mark_eV": -5.1, "upper_mark_eV": -0.8}, "P 3p": {"electrons_per_atom": 1.1, "centre_eV": -5.59, "lower_mark_eV": -9.2, "upper_mark_eV": -2.5}, "O 2p": {"electrons_per_atom": 5.1, "centre_eV": -3.21, "lower_mark_eV": -6.9, "upper_mark_eV": -0.7}}, "shares_within_0.3_eV_of_the_valence_band_top_percent": {"O 2p": 82, "Ni 3d": 16, "the rest": 2}, "shares_within_0.3_eV_of_the_conduction_band_bottom_percent": {"Ni 3d": 87, "O 2p": 6, "P 3p": 1, "the rest": 6}, "shares_of_the_highest_filled_state_percent": {"O 2p": 83, "Ni 3d": 15, "the rest": 2}, "shares_of_the_lowest_empty_state_percent": {"Ni 3d": 85, "O 2p": 7, "P 3p": 1, "the rest": 7}}, "structure": {"cell": {"a": 6.217, "b": 6.414, "c": 6.775, "alpha": 80.74, "beta": 65.23, "gamma": 80.4}, "sites": [["Mg", "2i", 0.206, 0.1472, 0.365], ["Ni", "2i", 0.407, 0.3204, 0.6954], ["P", "2i", 0.141, 0.6265, 0.1996], ["P", "2i", 0.2642, 0.8324, 0.7483], ["O", "2i", 0.096, 0.9293, 0.6409], ["O", "2i", 0.0992, 0.7618, 0.9915], ["O", "2i", 0.1145, 0.3468, 0.6238], ["O", "2i", 0.2277, 0.4005, 0.1428], ["O", "2i", 0.308, 0.7422, 0.24], ["O", "2i", 0.4199, 0.6371, 0.6424], ["O", "2i", 0.4326, 0.9871, 0.7384]], "relaxed_in": "r²SCAN+U (U = 2.4 eV on Ni)", "starting_structure": "a calculated one from the Materials Project"}, "ground_state": {"method": "r²SCAN+U", "program": "our DFT code", "energy_above_hull_meV_per_atom": 34, "magnetic_order": "antiferromagnetic"}, "notes_on_the_results": {"notes": ["The remaining notes are on the crystal's structure and ground state.", "Another structure of this formula, one from the Materials Project in space group P-1 too but with its atoms arranged differently, lies 29 meV per atom below the crystal."]}, "run_times": {"this_property": ["Our DFT code, r²SCAN+U single point with density of states (44 atoms, 48 k-points, 441-point k-mesh for the density of states, spin-polarised): 4.2 min on 16 vCPUs (AMD EPYC)."]}}